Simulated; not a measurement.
{"material": "amorphous SiO₂/largely crystalline HfO₂ with an oxide layer of 75% In and 25% Ho", "family": "dipole layers between amorphous silica and largely crystalline hafnia", "design": {"dopant": "Ho", "codopant": "In", "share": 75}, "added_cations_1e14_per_cm2": {"Ho": 1.81, "In": 5.44}, "method": "Learned potentials made this structure. NEP89 quenched the two films, and PET-MAD relaxed them, and then, with every mass set to 25 u, melted the middle of the stack at 5000 K, held it at 3200 K for 4.5 ps, cooled it to 1400 K in 9 ps and then to 100 K, and relaxed it. r²SCAN in our DFT code at 500 eV (PAW, Γ point, dipole correction) then relaxed it for up to 12 steps, towards 0.12 eV/Å. Atoms tagged 0 stayed where the potentials put them, and those tagged 2 moved as one body. The undoped stacks' and crystalline oxides' values were calculated beforehand in our DFT code, with the same PAW files. A threshold shift is the vacuum step of a blank, which is the same stack with a layer of HfO₂, less this stack's. The learned potential is poor for open 4f shells, so it melted Y in place of Ho, and only the DFT relaxation tells the two apart. There Ho is trivalent, with its 4f electrons held in the core, so their levels are left out of the gap.", "check_against_measurements": "This method missed its check: for six elements, differences between mean shifts were 0.32 V off, where 0.25 was allowed and predicting no change gives 0.44. That supports a large change's direction, and not its size. The other quantities are unchecked. No measured shift was compared for Ho. No measured shift was compared for In.", "limits": "There is no silicon channel, gate metal or fixed charge, and the layer was put at the interface by hand. The potentials have no explicit long-range electrostatics. PET-MAD's energies favour large dipoles more than r²SCAN's do, so it probably exaggerates differences between layers. The slab's free faces can set its gap. The melt's height is fixed by an assumed volume for each oxide, which the added thickness mostly repeats.", "note": "This is one small glass. Its step scatters from glass to glass by 0.6 to 1.2 V, depending on the layer, so only the mean of many is a prediction. A state's shares are as our DFT code divides it among the atoms, and another division would give other shares.", "caution": "Some of these results are doubtful; see the notes after them.", "zero_of_the_shifts": "The blank only adds HfO₂ to HfO₂, which should shift nothing, yet its vacuum step lies 0.26 ± 0.05 V from that of the stack with no layer, for an unknown cause. So the zero of these shifts is unsure by about that much, and those from the blank were mostly more negative than the measured ones. This layer's mean shift is negative from the blank and positive from the stack with no layer, so the calculation doesn't show which way it moves a threshold.", "threshold_shift_of_all_cells_V": {"mean": -0.193, "standard_error": 0.067, "cells": 126, "mean_from_the_stack_with_no_layer": 0.059}, "r2SCAN": {"vacuum_step_hafnia_less_silica_eV": -3.039, "slab_gap_eV": 2.811, "highest_filled_state_shares": {"O": 0.95, "Si": 0.04, "Hf": 0.01, "In": 0.01, "Ho": 0.0}, "lowest_empty_state_shares": {"O": 0.6, "Si": 0.02, "Hf": 0.15, "In": 0.22, "Ho": 0.01}, "threshold_shift_V": 1.644, "largest_force_left_eV_per_angstrom": 0.061, "dopants": {"Ho": {"effective_coordination_number": 6.28, "oxygen_bond_angstrom": 2.274, "share_of_its_oxygens_on_Si": 0.0, "share_of_its_oxygens_on_Hf": 1.0}, "In": {"effective_coordination_number": 4.68, "oxygen_bond_angstrom": 2.103, "share_of_its_oxygens_on_Si": 0.52, "share_of_its_oxygens_on_Hf": 0.63}}, "Si_O_Si_bridges": 40, "oxygens_on_one_Si": 16, "O_O_bonds": 0}, "structure_from_the_learned_potentials": {"cell_angstrom": [10.5, 10.5, 29.0], "elements": "O O Si O Si O O O O O Si Si O O O O O O O Si O O Si O O O O O Si O O O O Si O Si O Si O O Si O O O Si O O O Si O Si Si Si Si Si O O O O O O O O O Si Si Si Si O Si O Si O O O Hf O O O O O O O Hf Hf O O O O O Hf Hf O O O O O O Hf Hf O O Hf O Hf O O Hf Hf O Hf Hf O O Hf O Hf O O Hf O O O O O O Hf O Hf O O Hf O O O Hf O Hf Hf O O Hf Hf O In O O O O In Ho In In Ho O O O O O In O In O O", "tags": "11101100100001111100010011001010101110101001101101000000001100000111111121221212111222211121221111211111122112211222122221212222112211121122211211111111111111111111", "positions_angstrom": [[2.316, 3.311, 11.943], [10.229, 4.69, 9.42], [2.362, 0.408, 9.389], [2.556, 7.418, 8.625], [1.642, 1.841, 11.935], [3.332, 2.832, 16.872], [2.048, 0.667, 7.798], [3.734, 3.728, 5.864], [1.608, 9.524, 9.773], [0.396, 8.59, 7.58], [4.088, 7.032, 8.275], [5.14, 9.681, 6.746], [4.251, 5.845, 7.187], [2.329, 0.654, 12.893], [3.931, 0.346, 9.764], [7.057, 0.532, 16.561], [0.194, 7.302, 9.838], [0.89, 5.502, 11.641], [7.866, 5.01, 7.475], [4.957, 4.532, 6.549], [5.914, 10.472, 7.947], [8.292, 10.47, 9.113], [1.022, 4.642, 8.438], [4.654, 8.32, 7.485], [6.407, 1.391, 10.296], [6.148, 9.289, 10.118], [7.579, 8.41, 7.776], [7.849, 2.363, 8.215], [2.813, 9.817, 16.778], [9.134, 9.117, 5.704], [7.345, 2.905, 19.965], [1.551, 3.405, 7.526], [7.082, 4.329, 9.858], [1.189, 8.236, 8.928], [4.998, 0.201, 12.185], [10.252, 5.903, 10.535], [4.342, 7.999, 11.66], [7.139, 3.821, 8.295], [3.64, 5.466, 11.634], [9.204, 5.132, 5.332], [2.279, 4.757, 11.189], [6.347, 9.361, 5.67], [3.873, 10.435, 6.072], [2.244, 4.761, 9.539], [5.346, 0.166, 10.634], [7.524, 7.031, 5.589], [6.196, 6.069, 11.708], [1.609, 1.472, 10.36], [2.306, 0.413, 6.214], [7.486, 4.025, 12.521], [7.704, 5.474, 5.927], [7.001, 9.549, 8.77], [0.225, 5.644, 5.72], [2.143, 3.384, 5.984], [7.676, 8.526, 6.151], [5.615, 3.677, 7.766], [6.231, 4.824, 5.52], [2.024, 1.841, 5.481], [4.907, 6.561, 9.552], [8.957, 2.237, 10.483], [0.423, 7.21, 5.264], [0.58, 5.734, 7.314], [1.295, 9.807, 5.549], [1.266, 4.502, 5.155], [0.193, 8.676, 5.989], [4.742, 6.58, 11.174], [7.38, 5.1, 11.233], [7.897, 1.474, 9.575], [8.778, 5.918, 11.186], [8.243, 9.552, 13.526], [6.783, 9.506, 14.234], [7.332, 4.085, 14.188], [9.169, 6.923, 22.01], [5.38, 5.313, 17.842], [7.419, 9.676, 23.783], [5.672, 8.387, 23.404], [9.316, 5.798, 17.975], [2.174, 4.403, 21.82], [4.012, 5.544, 20.191], [3.923, 1.993, 23.842], [0.5, 7.024, 16.046], [0.225, 1.905, 12.795], [3.811, 3.067, 19.675], [9.176, 3.144, 23.408], [0.421, 0.559, 22.309], [5.677, 4.395, 21.823], [0.425, 1.993, 23.837], [9.245, 10.426, 14.614], [0.507, 5.599, 20.113], [7.544, 0.183, 20.242], [9.17, 8.388, 23.402], [0.556, 6.68, 18.083], [3.917, 9.677, 23.778], [7.421, 7.235, 23.83], [8.741, 2.639, 17.613], [2.664, 8.321, 17.496], [3.595, 0.482, 20.15], [3.911, 8.377, 19.962], [7.421, 5.804, 22.304], [6.011, 9.256, 15.998], [5.574, 8.157, 17.923], [0.724, 3.096, 19.211], [5.855, 9.182, 19.77], [7.684, 8.234, 19.513], [2.248, 9.556, 19.78], [3.918, 7.237, 23.83], [3.921, 4.432, 23.776], [4.072, 1.574, 18.287], [2.466, 7.455, 15.164], [0.417, 9.678, 23.774], [3.92, 5.806, 22.304], [5.69, 4.123, 19.682], [7.234, 5.5, 19.993], [7.425, 1.991, 23.845], [3.922, 0.559, 22.316], [0.423, 4.434, 23.771], [2.205, 4.333, 19.75], [5.675, 9.646, 21.825], [2.172, 6.926, 22.006], [5.676, 3.141, 23.41], [2.174, 1.673, 22.022], [0.43, 8.342, 19.198], [5.671, 6.919, 22.013], [0.22, 1.571, 16.033], [2.169, 9.649, 21.82], [9.174, 4.398, 21.82], [2.174, 3.145, 23.406], [5.674, 1.67, 22.028], [4.512, 4.267, 16.253], [7.602, 7.907, 16.26], [9.172, 1.674, 22.024], [7.423, 0.556, 22.317], [0.476, 0.252, 20.182], [5.751, 2.747, 17.988], [4.29, 8.5, 15.102], [2.17, 8.389, 23.399], [2.16, 0.288, 17.995], [7.322, 1.438, 18.584], [0.42, 5.808, 22.298], [7.426, 4.432, 23.778], [9.165, 9.649, 21.823], [9.267, 9.487, 19.749], [8.684, 1.456, 15.893], [0.422, 7.238, 23.826], [9.102, 7.021, 15.052], [5.855, 3.94, 14.826], [8.231, 10.459, 12.224], [8.092, 2.598, 14.38], [8.172, 5.216, 14.92], [0.34, 1.462, 18.101], [7.279, 6.662, 17.99], [3.97, 6.866, 18.475], [8.653, 1.93, 12.399], [9.177, 4.181, 19.547], [9.145, 0.173, 18.159], [2.109, 8.017, 13.421], [5.633, 0.285, 18.71], [8.963, 8.123, 13.395], [1.839, 9.639, 15.532], [3.708, 9.344, 12.983], [4.232, 0.052, 16.649], [0.805, 0.472, 14.321], [3.421, 5.71, 15.554], [2.266, 5.616, 18.148]]}, "structure_after_r2SCAN": {"cell_angstrom": [10.5, 10.5, 29.0], "elements": "O O Si O Si O O O O O Si Si O O O O O O O Si O O Si O O O O O Si O O O O Si O Si O Si O O Si O O O Si O O O Si O Si Si Si Si Si O O O O O O O O O Si Si Si Si O Si O Si O O O Hf O O O O O O O Hf Hf O O O O O Hf Hf O O O O O O Hf Hf O O Hf O Hf O O Hf Hf O Hf Hf O O Hf O Hf O O Hf O O O O O O Hf O Hf O O Hf O O O Hf O Hf Hf O O Hf Hf O In O O O O In Ho In In Ho O O O O O In O In O O", "tags": "11101100100001111100010011001010101110101001101101000000001100000111111121221212111222211121221111211111122112211222122221212222112211121122211211111111111111111111", "positions_angstrom": [[2.405, 3.336, 11.908], [10.238, 4.684, 9.432], [2.363, 0.411, 9.384], [2.556, 7.418, 8.625], [1.681, 1.894, 11.921], [3.436, 3.053, 16.939], [2.048, 0.667, 7.798], [3.734, 3.728, 5.864], [1.624, 9.523, 9.778], [0.396, 8.59, 7.58], [4.088, 7.032, 8.275], [5.14, 9.681, 6.746], [4.251, 5.845, 7.187], [2.342, 0.718, 12.905], [3.932, 0.364, 9.778], [7.135, 0.744, 16.662], [0.211, 7.308, 9.853], [0.899, 5.483, 11.64], [7.866, 5.01, 7.475], [4.957, 4.532, 6.549], [5.914, 10.472, 7.947], [8.296, 10.466, 9.125], [1.022, 4.642, 8.438], [4.654, 8.32, 7.485], [6.433, 1.42, 10.292], [6.154, 9.318, 10.133], [7.579, 8.41, 7.776], [7.849, 2.363, 8.215], [2.894, 10.029, 16.846], [9.134, 9.117, 5.704], [7.412, 3.129, 20.054], [1.551, 3.405, 7.526], [7.096, 4.332, 9.868], [1.189, 8.236, 8.928], [5.022, 0.273, 12.181], [10.27, 5.908, 10.53], [4.434, 8.018, 11.787], [7.139, 3.821, 8.295], [3.639, 5.531, 11.63], [9.204, 5.132, 5.332], [2.308, 4.784, 11.166], [6.347, 9.361, 5.67], [3.873, 10.435, 6.072], [2.256, 4.784, 9.526], [5.363, 0.208, 10.622], [7.524, 7.031, 5.589], [6.214, 6.077, 11.718], [1.61, 1.476, 10.365], [2.306, 0.413, 6.214], [7.55, 4.095, 12.543], [7.704, 5.474, 5.927], [7.001, 9.549, 8.77], [0.225, 5.644, 5.72], [2.143, 3.384, 5.984], [7.676, 8.526, 6.151], [5.615, 3.677, 7.766], [6.231, 4.824, 5.52], [2.024, 1.841, 5.481], [4.912, 6.624, 9.575], [9.015, 2.24, 10.45], [0.423, 7.21, 5.264], [0.58, 5.734, 7.314], [1.295, 9.807, 5.549], [1.266, 4.502, 5.155], [0.193, 8.676, 5.989], [4.769, 6.621, 11.194], [7.401, 5.138, 11.216], [7.926, 1.478, 9.573], [8.794, 5.957, 11.175], [8.316, 9.74, 13.613], [6.857, 9.694, 14.332], [7.482, 4.251, 14.213], [9.236, 7.127, 22.096], [5.487, 5.529, 17.949], [7.486, 9.879, 23.87], [5.738, 8.59, 23.49], [9.36, 5.999, 18.094], [2.24, 4.607, 21.906], [4.074, 5.764, 20.278], [3.99, 2.197, 23.929], [0.581, 7.236, 16.171], [0.288, 2.041, 12.817], [3.876, 3.289, 19.746], [9.242, 3.348, 23.494], [0.487, 0.763, 22.396], [5.744, 4.598, 21.91], [0.492, 2.197, 23.923], [9.318, 10.589, 14.727], [0.56, 5.8, 20.217], [7.62, 0.412, 20.328], [9.236, 8.591, 23.489], [0.6, 6.885, 18.185], [3.983, 9.881, 23.864], [7.487, 7.439, 23.917], [8.835, 2.848, 17.713], [2.729, 8.562, 17.62], [3.666, 0.684, 20.235], [3.976, 8.578, 20.052], [7.488, 6.008, 22.39], [6.087, 9.456, 16.081], [5.649, 8.377, 18.033], [0.782, 3.318, 19.305], [5.904, 9.412, 19.851], [7.742, 8.462, 19.607], [2.32, 9.765, 19.849], [3.985, 7.441, 23.916], [3.988, 4.636, 23.862], [4.144, 1.794, 18.346], [2.562, 7.636, 15.286], [0.483, 9.882, 23.861], [3.986, 6.01, 22.39], [5.761, 4.338, 19.771], [7.305, 5.718, 20.103], [7.492, 2.195, 23.931], [3.988, 0.763, 22.402], [0.489, 4.638, 23.858], [2.268, 4.549, 19.838], [5.742, 9.849, 21.912], [2.238, 7.129, 22.092], [5.742, 3.345, 23.497], [2.24, 1.877, 22.108], [0.481, 8.554, 19.29], [5.737, 7.123, 22.1], [0.312, 1.759, 16.107], [2.235, 9.853, 21.906], [9.24, 4.602, 21.907], [2.241, 3.349, 23.492], [5.741, 1.874, 22.115], [4.671, 4.45, 16.337], [7.674, 8.077, 16.361], [9.238, 1.878, 22.11], [7.489, 0.76, 22.403], [0.543, 0.466, 20.274], [5.831, 2.975, 18.059], [4.356, 8.678, 15.27], [2.237, 8.593, 23.486], [2.233, 0.508, 18.068], [7.4, 1.664, 18.663], [0.487, 6.012, 22.384], [7.492, 4.635, 23.865], [9.232, 9.852, 21.91], [9.333, 9.71, 19.833], [8.774, 1.638, 15.971], [0.488, 7.442, 23.912], [9.185, 7.228, 15.135], [6.026, 4.163, 14.916], [8.29, 10.646, 12.321], [8.231, 2.776, 14.456], [8.372, 5.396, 14.848], [0.42, 1.688, 18.171], [7.347, 6.89, 18.125], [4.04, 7.072, 18.528], [8.728, 2.113, 12.387], [9.24, 4.388, 19.634], [9.223, 0.381, 18.239], [2.189, 8.11, 13.532], [5.703, 0.518, 18.808], [9.042, 8.317, 13.475], [1.915, 9.838, 15.606], [3.712, 9.446, 12.955], [4.313, 0.27, 16.74], [0.858, 0.654, 14.383], [3.572, 5.925, 15.743], [2.312, 5.843, 18.259]]}, "notes_on_the_results": {"known_limit": "Where our DFT code holds a lanthanide's 4f shell in the core, it uses pslibrary's PAW files with an added f projector. That projector was set by agreement with VASP, so a repeat in VASP isn't wholly independent. "}, "run_times": ["melt and quench of 2 cells with the learned potential PET-MAD, 64 runs (164 atoms): 1,989 to 6,169 s each on 4 vCPUs (AMD EPYC, Intel Xeon).", "r²SCAN relaxation in our DFT code, 128 runs (164 atoms): 141 to 1,187 s each on 16 vCPUs (AMD EPYC, Intel Xeon).", "HSE06 single point in our DFT code, 4 runs (164 atoms): 423 to 1,317 s each on 16 vCPUs (AMD EPYC, Intel Xeon)."]}